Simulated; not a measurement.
{"formula": "FeGa3", "space_group": "P4_2/mnm", "property": "the gap, split-off energies, and Rashba and valley splittings of an insulator", "method": {"name": "a study of the band edges with spin–orbit coupling, starting from the crystal as relaxed in r²SCAN", "program": "dft", "settings": {"functional": "r2SCAN"}, "run_in": "r²SCAN with spin–orbit coupling", "as_run": ["The DFT code calculated the crystal again in r²SCAN with spin–orbit coupling, self-consistently and with no atom moved."], "in_general": "The DFT code finds the band edges self-consistently with spin–orbit coupling, on the ground state's structure. A Rashba or other linear coefficient is half the slope at which the spins' branches part, from where time reversal joins them. In r²SCAN, split-off energies lie typically 5% under the measurements in Carrier and Wei (arXiv:cond-mat/0403409). One giant Rashba splitting matches Sakano's photoemission (arXiv:1205.3005). The gaps are too narrow. The DFT code gives the levels and spins. Our own scripts take their differences and slopes, and take the crystal field out of a split-off energy by Hopfield's model."}, "notes": ["The DFT code calculated the crystal again in r²SCAN with spin–orbit coupling, self-consistently and with no atom moved.", "The crystal has an inversion, which with time reversal keeps every level twofold, so no band's spins are split."], "structure": {"cell": {"a": 6.185, "c": 6.495}, "sites": [["Fe", "4f", 0.157, 0.157, 0], ["Ga", "4c", 0, 0.5, 0], ["Ga", "8j", 0.3447, 0.3447, 0.2637]], "relaxed_in": "r²SCAN", "starting_structure": "a measured one from the Crystallography Open Database"}, "values": {"band_gap_with_spin–orbit_coupling_in_r²SCAN_in_eV": 0.61, "split-off_energy_of_the_valence_edge_in_r²SCAN_in_eV": null, "spin_splitting_at_the_valence_edge_in_r²SCAN_in_meV": 0, "linear_coefficient_of_the_valence_edge's_spin_splitting_in_r²SCAN_in_eV_Å": 0, "share_of_Rashba's_pattern_in_the_valence_edge's_spins_in_r²SCAN_in_%": 0, "share_of_the_valence_edge's_spins_on_one_axis_in_r²SCAN_in_%": null, "overall_share_of_the_valence_edge's_spins_on_one_axis_in_r²SCAN_in_%": null, "split-off_energy_of_the_conduction_edge_in_r²SCAN_in_eV": null, "spin_splitting_at_the_conduction_edge_in_r²SCAN_in_meV": 0, "linear_coefficient_of_the_conduction_edge's_spin_splitting_in_r²SCAN_in_eV_Å": 0, "share_of_Rashba's_pattern_in_the_conduction_edge's_spins_in_r²SCAN_in_%": 0, "share_of_the_conduction_edge's_spins_on_one_axis_in_r²SCAN_in_%": null, "overall_share_of_the_conduction_edge's_spins_on_one_axis_in_r²SCAN_in_%": null, "valley_splitting_of_the_valence_edge_in_r²SCAN_in_meV": 0}, "notes_on_the_results": {"notes": ["Band gap with the coupling: 0.61 eV, indirect, from a point near k = (0.42, 0.42, 0.5) to a point near k = (0, 0, 0.4), against 0.61 eV without it. Here k is in the reciprocal axes of the conventional cell.", "Without the coupling, neither edge is a threefold level that lies clear of the other bands, so no split-off energy is given."]}, "run_times": {"this_calculation": ["r²SCAN+SOC single point with band energies (16 atoms, 54 k-points, with a search for the band edges over many further k-points): 3.3 min on 16 vCPUs (AMD EPYC)."]}}